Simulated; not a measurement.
{"formula": "Sr6MgAu", "space_group": "Amm2", "property": "orbital make-up of the electronic states", "method": {"name": "r²SCAN, with Löwdin's projections of the states", "program": "our DFT code", "known_error": "In our tests on 61 crystals, our DFT code and VASP agreed within 0.05 eV on a centre and 1 point on a share nine times in ten, but another choice of orbitals often changes a share by 10 to 60% of itself, and typically moves a centre by 0.1 eV, or by 0.3 for an early metal's d and 0.7 for a metal's p."}, "notes": ["Our DFT code projects the states on free atoms' orbitals, made orthogonal by Löwdin's method, and our own script averages over energy, so counts and shares are approximate.", "The values leave out spin–orbit coupling.", "The remaining notes are on the crystal's structure and ground state.", "r²SCAN can give a metal moments that are too large, or that the real one lacks, and can choose the wrong order."], "caution": "Some of these results are doubtful; see the notes after them.", "structure": {"cell": {"a": 4.397, "b": 12.142, "c": 13.872}, "sites": [["Sr", "2a", 0, 0, 0], ["Sr", "2b", 0.5, 0, 0.2564], ["Sr", "4d", 0, 0.1653, 0.7213], ["Sr", "4e", 0.5, 0.2226, 0.4773], ["Mg", "2a", 0, 0, 0.4893], ["Au", "2b", 0.5, 0, 0.6088]], "relaxed_in": "r²SCAN", "starting_structure": "a calculated one from the Alexandria database"}, "values": {"filled_shells": null, "shares_at_the_fermi_level_percent": null}, "ground_state": {"method": "r²SCAN", "program": "our DFT code", "energy_above_hull_meV_per_atom": 67, "magnetic_order": "ferromagnetic", "kind_of_order_is_decided_in_this_method": false}, "notes_on_the_results": {"notes": ["A run for this analysis departs from the ground state's: a moment differs by 0.46 μB. So one of the two isn't converged, or they are in different states. For that reason its figures, which follow, don't count as the crystal's values. Filled states per atom, of the shells that this analysis covers, with their centre, and in brackets their mean energies around the 10% and the 90% mark: Au 5d, 9.9 electrons at −4.84 eV (−5.04 to −4.70). Energies are from the Fermi level, and states are counted down to −12 eV. A shell may have gaps between its marks, and a little weight in a distant band can pull either one far out.", "A run for this analysis departs from the ground state's: a moment differs by 0.46 μB. So one of the two isn't converged, or they are in different states. For that reason its figures, which follow, don't count as the crystal's values. States at the Fermi level, per eV and per atom of each element: Sr 4d 0.840 and Au 5d 0.046. So the states there are 72% Sr 4d, 1% Au 5d and 27% in other orbitals. The d shell of Sr is wide enough to take in part of its neighbours' states, so its share can be too high. All the states, of both spins, per eV and atom: 0.871 at the Fermi level. Below it they average 0.745 over 0.3 eV and 0.679 over 1.5 eV, and above it 1.235 and 1.286. Within 1.5 eV of the Fermi level, and averaged over about 0.1 eV, that density is highest (1.84) at +0.70 eV, and stays above half of that from +0.03 to +1.28 eV. It is lowest (0.47) at the lower end of that range.", "The remaining notes are on the crystal's structure and ground state.", "The magnetic order is undecided, since no order with opposed spins was tried."]}, "run_times": {"this_property": ["Our DFT code, r²SCAN single point with density of states, 8 runs (8 atoms, 960-point k-mesh for the density of states, spin-polarised): from 4.2 min (128 k-points) to 14 min (432 k-points) on 16 vCPUs (AMD EPYC), summing to 59 min.", "Of these, the runs added for the analysis of the shells (methods run: r²SCAN) used 8.1 vCPU-hours.", "Of these, the runs added for the analysis of the Fermi level (methods run: r²SCAN) used 7.8 vCPU-hours.", "A calculation may also rest on runs that weren't added for it."]}}